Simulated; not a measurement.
{"formula": "CsAc(SO4)2", "space_group": "P2_1/m", "property": "band gap", "method": {"name": "HSE06, without phonons or spin–orbit coupling, but for the values that name the coupling", "program": "dft"}, "notes": ["HSE06's band edges were sought on its k-mesh, at points where the ground state's bands lie at or near their edges, and where its own levels pointed to a narrower gap. So a place that symmetry doesn't fix is usually taken from those bands, and is only rough.", "The change that spin–orbit coupling makes to the gap is from HSE06 made self-consistent with it.", "Coordinates of k are in the reciprocal axes of the conventional cell."], "structure": {"cell": {"a": 7.467, "b": 5.541, "c": 9.753, "beta": 100.59}, "sites": [["Cs", "2e", 0.1887, 0.25, 0.1913], ["Ac", "2e", 0.3088, 0.25, 0.7222], ["S", "2e", 0.6894, 0.25, 0.0763], ["S", "2e", 0.7766, 0.25, 0.5694], ["O", "2e", 0.5646, 0.25, 0.9411], ["O", "2e", 0.5901, 0.25, 0.1959], ["O", "2e", 0.6228, 0.25, 0.6464], ["O", "2e", 0.9494, 0.25, 0.6719], ["O", "4f", 0.1952, 0.5303, 0.9103], ["O", "4f", 0.2333, 0.5309, 0.5174]], "relaxed_in": "r²SCAN", "starting_structure": "a guess, made by putting other elements into another crystal's structure, and relaxing or resizing it with learned potentials"}, "values": {"band_gap_eV": 7.55, "gap_type": "indirect", "valence_top_at": "near k = (0, 0.12, 0.5)", "conduction_bottom_at": "Γ", "least_direct_gap_eV": 7.62, "least_direct_gap_at": "Γ", "band_gap_with_spin_orbit_eV": 7.56, "least_direct_gap_with_spin_orbit_eV": 7.62}, "ground_state": {"method": "r²SCAN", "program": "dft", "energy_above_hull_meV_per_atom": 0, "band_gap_eV": 6.45, "band_gap_with_spin_orbit_eV": 6.45, "magnetic_order": "none"}, "notes_on_the_results": {"notes": ["The remaining notes are on the crystal's structure and ground state.", "The crystal's relaxation began in space group P-1 with 24 atoms in the primitive cell, and ended within 0.03 Å of the higher symmetry of space group P2_1/m."], "on_the_method": {"known_error": "In our tests on 19 crystals other than halides to which it gave over 6 eV, HSE06 missed the measured gap, mostly an edge of absorption, by 0.65 eV on average, and was usually too narrow."}}, "run_times": {"this_property": ["HSE06 single point with band energies, 2 runs (24 atoms): 34 s (18 k-points, bands at 7 k-points) and 34 s (12 k-points, bands at 1 k-point) on 32 vCPUs (Intel Xeon).", "HSE06+SOC single point with band energies (24 atoms, 12 k-points, bands at 1 k-point): 8.2 min on 32 vCPUs (Intel Xeon).", "Together these used 5.0 vCPU-hours."]}}